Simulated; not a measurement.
{"formula": "W3TeO12", "space_group": "P1", "property": "surface energy and band edges", "of": {"face": "(1 1 -1)", "terminations": ["O, with O at 1.06 Å beneath it as cut", "O, with 2 O at 0.62 Å and W at 1.17 Å beneath it as cut"]}, "method": {"name": "r²SCAN on a slab", "program": "dft"}, "notes": ["The cut isn't flat, but goes round some atoms.", "The slab's two sides differ, so its energy and stress are their means, and any pair of numbers is in the order of the terminations.", "The slab is bare and stoichiometric. A learned potential (PET-OMat) chose its cut.", "The values leave out spin–orbit coupling.", "The remaining notes are on the crystal's structure and ground state.", "The gap in r²SCAN is typically 20 to 30% too narrow, by our tests."], "caution": "Some of these results are doubtful; see the notes after them.", "structure": {"cell": {"a": 5.147, "b": 5.312, "c": 7.391, "alpha": 87.63, "beta": 89.99, "gamma": 89.99}, "sites": [["W", "1a", 0, 0, 0], ["W", "1a", 0.0048, 0.0465, 0.4999], ["W", "1a", 0.4928, 0.5005, 0.0239], ["Te", "1a", 0.4984, 0.5456, 0.5237], ["O", "1a", 0.0888, 0.0458, 0.2665], ["O", "1a", 0.2, 0.3328, 0.9785], ["O", "1a", 0.207, 0.7552, 0.5687], ["O", "1a", 0.2891, 0.2526, 0.5677], ["O", "1a", 0.2993, 0.8332, 0.9754], ["O", "1a", 0.4083, 0.5448, 0.2713], ["O", "1a", 0.5927, 0.5396, 0.7735], ["O", "1a", 0.7047, 0.2388, 0.066], ["O", "1a", 0.7095, 0.8349, 0.4736], ["O", "1a", 0.7893, 0.3345, 0.4745], ["O", "1a", 0.7969, 0.7386, 0.0647], ["O", "1a", 0.9082, 0.0383, 0.768]], "relaxed_in": "r²SCAN", "starting_structure": "a calculated one from the Materials Project", "slab": {"atoms": 192, "thickness_A": 19.6, "surface_cell": {"a": 9.01, "b": 14.16, "gamma": 104.2}}}, "values": {"mean_surface_energy_J_per_m2": null, "ionisation_energy_eV": null, "electron_affinity_eV": null}, "ground_state": {"method": "r²SCAN", "program": "dft", "energy_above_hull_meV_per_atom": 15, "magnetic_order": "none"}, "notes_on_the_results": {"notes": ["As cut, the slab has an electric field inside, from a polar cut or from charge that passes between its sides, and it wasn't relaxed. Another termination of this face needn't have one. Such a field tilts a slab's levels, and makes its energy depend on its thickness. So its figures are unreliable, and none is given as a value.", "The cut breaks 4.9 Te–O (1.91 Å) and 4.9 W–O (2.04 to 2.05 Å) bonds per nm², for the two new faces together."], "on_the_method": {"known_error": "None applies, since it gives no value."}}, "run_times": {"this_property": ["The learned potential PET-OMat, first guess at the structure, which DFT may not use (16 atoms): 10 s on 4 vCPUs (Intel Xeon).", "The learned potential PET-OMat, screening and relaxations of candidate slabs, 5 runs (at most 128 atoms): from 3.2 min (1 face) to 17 min (13 faces) on 16 vCPUs, summing to 40 min.", "r²SCAN single point, 22 runs: from 9 s (32 atoms, 12 k-points, cell with vacuum) to 6.9 min (192 atoms, 24 k-points, cell with vacuum) on 16 vCPUs (AMD EPYC), summing to 33 min.", "r²SCAN single point, 5 runs: from 16 s (16 atoms, 60 k-points) to 23 s (32 atoms, 6 k-points, cell with vacuum) on 4 vCPUs (AMD EPYC), summing to 1.7 min.", "r²SCAN relaxation in a fixed cell, 5 runs (cell with vacuum): from 23 s (32 atoms, 12 k-points, 9 steps) to 2.9 min (48 atoms, 15 k-points, 10 steps) on 16 vCPUs, summing to 7.0 min.", "r²SCAN single point with band energies (48 atoms, 12 k-points, bands at 29 k-points, cell with vacuum): 55 s on 16 vCPUs (AMD EPYC).", "r²SCAN single point with band energies, 2 runs (16 atoms, bands at 1 k-point): 15 s (32 k-points) and 20 s (54 k-points) on 4 vCPUs (AMD EPYC).", "HSE06 single point, 3 runs: from 25 s (16 atoms, 54 k-points) to 71 s (32 atoms, 12 k-points, cell with vacuum) on 16 vCPUs (AMD EPYC), summing to 2.4 min.", "Together these used 22 vCPU-hours.", "These runs were for 6 cuts of its faces together."]}}